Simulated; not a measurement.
{"formula": "SrZn(SeO3)2", "space_group": "P2_1/c", "property": "vacancy", "of": {"defect": "Se vacancy", "site": ["Se", "4e", 0.4718, 0.504, 0.7221], "ends_as": "another defect, in which one O atom has moved into the empty site", "charge": 0}, "method": {"name": "r²SCAN supercell, relaxed in a fixed cell", "program": "dft", "known_error": "In 25 pure metals the vacancy's energy was 0.3 eV from the measured one on average and up to 1.1 eV off, and five vacancies other than O's in compounds with a gap were 0.2 to 1.1 eV too low; no alloy or metallic compound was checked, and of magnetic compounds only two oxides, whose O vacancies were 0.3 and 0.9 eV too high."}, "notes": ["It is in a supercell of 120 atoms that repeats every 10.8 Å.", "In the compound the chemical potential of Se is at most its element's, and wherever it is lower, the vacancy costs less by as much.", "Only the neutral defect was calculated, though in a crystal with a gap a charged one may cost less.", "An element's sites are numbered in the order in which the structure lists them.", "The remaining notes are on the crystal's structure and ground state.", "The gap in r²SCAN is typically 20 to 30% too narrow, by our tests."], "structure": {"cell": {"a": 4.511, "b": 14.936, "c": 10.025, "beta": 111.47}, "sites": [["Sr", "4e", 0.215, 0.1172, 0.4562], ["Zn", "4e", 0.0065, 0.1495, 0.7716], ["Se", "4e", 0.1295, 0.6949, 0.4394], ["Se", "4e", 0.4718, 0.504, 0.7221], ["O", "4e", 0.0828, 0.2113, 0.9506], ["O", "4e", 0.1006, 0.5186, 0.727], ["O", "4e", 0.1589, 0.1839, 0.2211], ["O", "4e", 0.2246, 0.6938, 0.9263], ["O", "4e", 0.3326, 0.5363, 0.1099], ["O", "4e", 0.4192, 0.115, 0.752]], "relaxed_in": "r²SCAN", "starting_structure": "a measured one from the Crystallography Open Database"}, "values": {"formation_energy_with_its_atom_put_in_its_element_eV": 4.78, "element_as": "trigonal Se (space group P3_121)", "change_of_net_moment_muB": 0.0}, "ground_state": {"method": "r²SCAN", "program": "dft", "energy_above_hull_meV_per_atom": 0, "magnetic_order": "none"}, "notes_on_the_results": {"notes": ["Of the sites that DFT relaxed, the cheapest is Se2. With no atom moved, it would take 10.83 eV in a run without spin, and perhaps far less with spin.", "Relaxing moves the nearest atoms: 3 O by between 1.31 Å inwards and 0.02 Å outwards. One O atom has left its own site and ends in the empty one. The distances that shorten by 0.4 Å or more, to under 3.6 Å, are 2 O–O from 2.58 to 1.46 Å, 1 O–Zn from 2.63 to 2.05 Å, 1 O–Sr from 3.82 to 3.20 Å, 1 O–Sr from 5.12 to 3.57 Å, 1 O–Zn from 4.47 to 2.92 Å and 1 O–O from 4.51 to 2.98 Å.", "The crystal's gap in r²SCAN is 4.88 eV, and the vacancy leaves 2.0 electrons in it, about 1.4 eV above the valence band.", "A learned potential (PET-OMat) gave DFT its first guess. It also pushed the atoms around this vacancy to look for other minima, and the lowest that it reached in that way led DFT to a higher form. Six further starting structures for DFT, on one of the sites, had a new bond between two of the vacancy's anions, or one anion moved into the empty site. One of the second kind gave the lowest form. Such a starting structure might lower another site too. Also relaxed: Se2 from its first guess, 0.07 eV higher (its largest move is O's 1.26 Å, its shortest new contact is O–O at 1.44 Å and its highest filled level lies about 1.3 eV above the valence band); Se2 from a pushed guess, 0.32 eV higher (its largest move is O's 1.41 Å, its shortest new contact is O–O at 1.43 Å and its highest filled level lies about 1.7 eV above the valence band). A further site was relaxed only with that potential, which puts Se1 higher, though it can misrank them."]}, "run_times": {"this_property": ["The learned potential PET-OMat, relaxations of a supercell with a vacancy (119 atoms, 2 defect positions): 6.2 min on 16 vCPUs (AMD EPYC).", "r²SCAN relaxation in a fixed cell, 10 runs (4 k-points): from 70 s (120 atoms, 7 steps) to 2.4 min (119 atoms, 16 steps) on 16 vCPUs (AMD EPYC), summing to 16 min.", "r²SCAN single point, 22 runs: from 16 s (40 atoms, 24 k-points) to 71 s (119 atoms, 8 k-points) on 16 vCPUs (AMD EPYC), summing to 21 min.", "r²SCAN single point (40 atoms, 12 k-points): 19 s on 4 vCPUs (AMD EPYC).", "Together these used 11 vCPU-hours.", "Its runs, timed or not, include those on the perfect crystal, but not any shared ones behind its element's energy."]}}